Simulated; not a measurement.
{"formula": "EuGaSn", "space_group": "P6_3/mmc", "property": "phonon spectrum", "method": {"name": "harmonic phonons by finite displacements in r²SCAN", "program": "The DFT code for the forces and phonopy 4.13 for the dynamical matrices, with our own scripts for the force constants, their interpolation and the sums", "known_error": "In our tests on crystals that r²SCAN makes magnetic metals, the highest optical frequency at Γ, without any longitudinal shift, was typically 4% from the measured one and at worst 19% (12 crystals), but it gave a stable ferromagnet (hcp Co) a large imaginary mode in two programs. Those tests had phonopy's usual interpolation, and not this one, which hasn't been tested against measurement. It's least sure for the softest sound waves, which it can make too stiff or too soft, and so for the displacements, above all in layers, chains or molecules."}, "notes": ["The force constants are from frozen waves at 6 distinct wavevectors, on a superlattice that is at least 9 Å across. One 10.5 Å across wasn't run, since it might have passed our limits on one calculation's memory, time or number of runs.", "The k-mesh stands for a supercell 45 Å across, and not the 48 or more that we aim at in a metal, to keep within our limits on one calculation's memory and time. The softest waves were calculated again with more k-points.", "Its magnetic state has less symmetry than its space group, as has any distortion that comes with it, which can split modes, and where it makes two kinds of one named point, the softer is listed.", "The electrons are smeared by 0.15 eV, which weakens any anomaly that comes from the Fermi surface.", "On a superlattice under 10 Å across the displacements may be off by 5% or more, since it has few of the long waves on which they rest.", "The sums over the modes are given whether or not the crystal survives to each temperature, and leave out anharmonicity, thermal expansion, the electrons' part and the spins' part.", "The k-points can move a metal's low modes far: in our tests a denser mesh raised one by half in one metal, and made a large imaginary one real in another.", "An instability that the Fermi surface causes between the calculated wavevectors could be missed, as could a weak one to a uniform strain.", "The Debye temperature is that of a Debye spectrum with the same mean frequency, and can lie far from the usual one, which rests on the sound waves.", "The values leave out spin–orbit coupling.", "The remaining notes are on the crystal's structure and ground state.", "r²SCAN puts Eu's filled 4f levels too high, which narrows the gap of a compound of divalent Eu or closes it, and its volume can be 5% too small.", "A non-collinear magnetic order, of which none was calculated, may be lower.", "r²SCAN can choose the wrong magnetic order in a metal."], "caution": "Some of these results are doubtful; see the notes after them.", "structure": {"cell": {"a": 4.517, "c": 18.171}, "sites": [["Eu", "2a", 0, 0, 0], ["Eu", "2b", 0, 0, 0.25], ["Ga", "4f", "1/3", "2/3", 0.1624], ["Sn", "4f", "1/3", "2/3", 0.6155]], "relaxed_in": "r²SCAN", "starting_structure": "a measured one from the Crystallography Open Database"}, "values": {"has_imaginary_modes": false, "highest_frequency_cm-1": 198, "optical_frequencies_at_gamma_cm-1": [37, 37, 46, 48, 48, 51, 72, 72, 78, 81, 81, 91, 93, 94, 101, 112, 113, 113, 115, 115, 117, 127, 128, 128, 130, 194, 195, 195, 196, 196, 197, 197, 198], "frequencies_at_zone_boundary_cm-1": {"A": [21, 21, 22, 22, 25, 25, 61, 61, 61, 61, 68, 68, 89, 89, 89, 89, 95, 95, 114, 114, 114, 114, 116, 116, 127, 127, 130, 130, 195, 195, 195, 195, 197, 197, 198, 198], "M": [43, 50, 50, 56, 57, 58, 62, 67, 73, 74, 77, 80, 88, 89, 93, 96, 96, 98, 102, 107, 107, 112, 123, 125, 142, 145, 150, 152, 179, 180, 185, 186, 188, 189, 191, 192], "L": [46, 46, 53, 53, 59, 59, 66, 66, 72, 72, 79, 79, 92, 92, 92, 92, 95, 95, 105, 105, 110, 110, 124, 124, 144, 144, 151, 151, 180, 180, 186, 186, 188, 188, 191, 191]}, "dispersion_cm-1": {"(ζ, 0, 0)": {"ζ = 0": [0, 0, 0, 37, 37, 46, 47, 48, 51, 72, 72, 78, 81, 81, 91, 93, 94, 101, 112, 113, 113, 115, 115, 117, 127, 128, 128, 130, 194, 195, 195, 195, 196, 197, 197, 198], "ζ = 1/4*": [37, 39, 45, 50, 50, 52, 54, 64, 70, 73, 74, 78, 84, 90, 94, 95, 96, 103, 108, 108, 109, 109, 111, 112, 131, 132, 141, 141, 190, 191, 191, 191, 192, 192, 194, 194], "ζ = 1/2": [43, 50, 50, 56, 57, 58, 62, 67, 73, 74, 77, 80, 88, 89, 93, 96, 96, 98, 102, 107, 107, 112, 123, 125, 142, 145, 150, 152, 179, 180, 185, 186, 188, 189, 191, 192]}, "(ζ, ζ, 0)": {"ζ = 0": [0, 0, 0, 37, 37, 46, 47, 48, 51, 72, 72, 78, 81, 81, 91, 93, 94, 101, 112, 113, 113, 115, 115, 117, 127, 128, 128, 130, 194, 195, 195, 195, 196, 197, 197, 198], "ζ = 1/3*": [42, 42, 60, 61, 62, 62, 62, 63, 81, 81, 82, 83, 83, 85, 100, 101, 101, 103, 103, 107, 109, 113, 127, 127, 142, 142, 149, 149, 175, 175, 182, 182, 185, 185, 193, 194], "ζ = 1/2": [43, 50, 50, 56, 57, 58, 62, 67, 73, 74, 77, 80, 88, 89, 93, 96, 96, 98, 102, 107, 107, 112, 123, 125, 142, 145, 150, 152, 179, 180, 185, 186, 188, 189, 191, 192]}, "(0, 0, ζ)": {"ζ = 0": [0, 0, 0, 37, 37, 46, 47, 48, 51, 72, 72, 78, 81, 81, 91, 93, 94, 101, 112, 113, 113, 115, 115, 117, 127, 128, 128, 130, 194, 195, 195, 195, 196, 197, 197, 198], "ζ = 1/4*": [11, 11, 12, 31, 31, 37, 53, 53, 60, 68, 68, 75, 84, 85, 92, 92, 92, 99, 112, 113, 114, 115, 115, 117, 127, 128, 129, 130, 194, 195, 195, 195, 196, 197, 197, 198], "ζ = 1/2": [21, 21, 22, 22, 25, 25, 61, 61, 61, 61, 68, 68, 89, 89, 89, 89, 95, 95, 114, 114, 114, 114, 116, 116, 127, 127, 130, 130, 195, 195, 195, 195, 197, 197, 198, 198]}}, "density_of_states": {"bin_width_cm-1": 10, "percent_of_modes": [0, 0, 1, 1, 7, 8, 8, 8, 4, 9, 13, 6, 3, 4, 6, 0, 0, 1, 10, 12]}, "mean_frequency_cm-1": 112, "mean_frequency_by_element_cm-1": {"Eu": 84, "Ga": 141, "Sn": 111}, "debye_temperature_of_the_mean_frequency_K": 214, "widest_gap_cm-1": 23, "branch_groups": [{"branches": 28, "range_cm-1": [0, 152], "kinetic_energy_percent": {"Eu": 42, "Sn": 37, "Ga": 22}}, {"branches": 8, "range_cm-1": [175, 198], "kinetic_energy_percent": {"Ga": 75, "Sn": 21}}], "zero_point_energy_meV_per_atom": 20.8, "vibrational_free_energy_meV_per_atom": {"50 K": 20, "100 K": 13, "200 K": -15, "298 K": -55, "600 K": -220, "1000 K": -500}, "vibrational_entropy_J_per_K_mol_atoms": {"50 K": 7.3, "100 K": 18.6, "200 K": 33.8, "298 K": 43.4, "600 K": 60.6, "1000 K": 73.2}, "isochoric_heat_capacity_J_per_K_mol_atoms": {"50 K": 12.3, "100 K": 19.8, "200 K": 23.4, "298 K": 24.2, "600 K": 24.8, "1000 K": 24.9}, "isochoric_specific_heat_at_298_K_J_per_g_K": 0.214, "mean_on_site_force_constant_N_per_m": {"Eu": 72, "Ga": 93, "Sn": 99}, "rms_displacement_along_one_axis_at_298_K_Å": {"Eu": 0.104, "Ga": 0.11, "Sn": 0.097}, "rms_displacement_along_one_axis_at_0_K_Å": {"Eu": 0.039, "Ga": 0.047, "Sn": 0.039}, "rms_displacement_by_axis_at_298_K_Å": {"Eu": {"c": 0.101, "perpendicular to c": 0.106}, "Ga": {"c": 0.139, "perpendicular to c": 0.092}, "Sn": {"c": 0.106, "perpendicular to c": 0.093}}}, "ground_state": {"method": "r²SCAN", "program": "dft", "energy_above_hull_meV_per_atom": 0, "magnetic_order": "antiferromagnetic", "kind_of_order_is_decided_in_this_method": false}, "notes_on_the_results": {"notes": ["For the interpolation, each force constant is shared among its pair's periodic images, with weights that fall as the seventh power of their distance, and the shares are then adjusted to meet Born and Huang's conditions of rotational invariance and zero stress. That leaves the modes at the superlattice's own wavevectors as they were calculated.", "The zone's boundary is listed only where a wave doubles the cell. The softest mode there has 44% of its kinetic energy on Eu, 35% on Sn and 21% on Ga, and moves the atoms mostly perpendicular to c.", "It's calculated as a metal, without LO–TO splitting, so if the real crystal has a gap, the top of each band of modes may be too low.", "The forces are those of its calculated antiferromagnetic order at 0 K.", "The dispersion's lines are in the reciprocal axes of the conventional cell, and run from Γ up to the wave that doubles the primitive cell. A point with * is interpolated, which is least sure for the lowest branches, and can make a real mode imaginary, or an imaginary one real. On a superlattice under 10 Å across, a low mode with * can be off by half or more, as one was in our test of HfVGe. The moments make some equivalent directions unlike. Each line is only one of those, and its indices don't say which.", "The remaining notes are on the crystal's structure and ground state.", "The magnetic order is undecided, since the lowest states are too close to rank with confidence.", "Spin–orbit coupling takes the ground state's density of states at the Fermi level from 0.22 to 0.34 per eV per atom."]}, "run_times": {"this_property": ["r²SCAN single point, 98 runs (spin-polarised): from 1.9 min (24 atoms, 120 k-points) to 22 min (48 atoms, 60 k-points) on 16 vCPUs, summing to 13 h.", "r²SCAN single point, 12 runs (48 atoms, 128 k-points, spin-polarised): 7.0 to 18 min each on 32 vCPUs, summing to 2.9 h.", "phonopy, phonon spectrum and thermal properties from given force constants (12 atoms): 2 s on 4 vCPUs (AMD EPYC).", "phonopy, phonon spectrum and thermal properties from given force constants (12 atoms): 2 s on 1 vCPU (Intel Xeon).", "phonopy, phonon density of states from given force constants (12 atoms): 1 s on 1 vCPU (Intel Xeon).", "phonopy, phonon dispersion from given force constants (12 atoms): 1 s on 1 vCPU (Intel Xeon).", "Together these used 302 vCPU-hours."]}}